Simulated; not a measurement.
{"formula": "HCl", "space_group": "Cmc2_1", "property": "electric field gradients and quadrupole couplings", "method": {"name": "r²SCAN+rVV10", "program": "dft", "known_error": "In our tests on 74 crystals, 83 quadrupole couplings of various elements lay typically 10% from the measured ones, and within 25% four times in five, though small ones can be far off."}, "notes": ["The gradients are for atoms at rest. Vzz is the tensor's principal value of largest size. A coupling is the size of eQVzz/h, for the isotope's tabulated quadrupole moment Q (Stone, IAEA, INDC(NDS)-0833, 2021).", "Our tests had no ²H.", "The remaining notes are on the crystal's structure and ground state.", "In a crystal of molecules, the gap in r²SCAN+rVV10 was typically 35 to 45% narrower than by G₀W₀ in our tests."], "values": {"sites": {"H": {"Vzz_1e21_V_per_m2": 2.15, "asymmetry": 0.03, "isotope": "2H", "quadrupole_coupling_size_MHz": 0.148, "highest_NQR_line_MHz": 0.112}, "Cl": {"Vzz_1e21_V_per_m2": 27.9, "asymmetry": 0.19, "Vzz_axis": "towards a neighbouring H", "isotope": "35Cl", "quadrupole_coupling_size_MHz": 55.1, "highest_NQR_line_MHz": 27.7}}}, "structure": {"cell": {"a": 5.741, "b": 4.899, "c": 5.121}, "sites": [["H", "4a", 0, 0.0632, 0], ["Cl", "4a", 0, 0.2482, 0.1835]], "relaxed_in": "r²SCAN+rVV10", "starting_structure": "a measured one from the Crystallography Open Database"}, "ground_state": {"method": "r²SCAN+rVV10", "program": "dft", "energy_above_hull_meV_per_atom": 0, "magnetic_order": "none"}, "notes_on_the_results": {"notes": ["By Löwdin's projections, Cl's p orbital along the axis of Vzz holds 1.41 electrons, and the two across it 1.96 each on average. These counts move charge from anions to cations, so they compare only between sites with like neighbours, and to about 0.03 electron. In our tests such counts followed large changes of a gradient, but not always those of about 10%.", "The remaining notes are on the crystal's structure and ground state.", "Its volume ends 9% smaller than in the measured structure from which it began. The calculation leaves out thermal and zero-point expansion."]}, "run_times": {"this_property": ["r²SCAN+rVV10 single point with electric field gradients (4 atoms, 512 k-points): 6 s on 4 vCPUs (AMD EPYC).", "r²SCAN+rVV10 single point (4 atoms, 512 k-points): 5 s on 4 vCPUs (Intel Xeon).", "Together these used 44 vCPU-seconds."]}}